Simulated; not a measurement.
{"formula": "MgIrBr6", "space_group": "C2/m", "property": "effective masses", "method": {"name": "r²SCAN+rVV10 without spin–orbit coupling or phonons, as the bare bands' conductivity masses, averaged over each edge's carriers at 300 K", "program": "The DFT code and BoltzTraP2 26.3.1", "known_error": "Our tests don't cover masses that fail their checks, or that are from a gap under 0.1 eV."}, "notes": ["Carrier masses, by BoltzTraP2 on the DFT code's bands in r²SCAN+rVV10 without spin–orbit coupling, whose gap is 0.09 eV. They are averaged over the carriers in all of a band edge's valleys at 300 K, with one relaxation time. The figures in these notes are only a guide, and aren't given as values.", "The remaining notes are on the crystal's structure and ground state.", "The ground state's two gaps alone don't show whether spin–orbit coupling has inverted the bands.", "Without a U, the gap in r²SCAN+rVV10 of a compound with moments on an open d shell can be several times too narrow.", "The magnetic orders were compared without spin–orbit coupling, which is strong on Ir, and can change which is lowest.", "r²SCAN+rVV10 can choose the wrong magnetic order, or give one to a crystal that really has none."], "caution": "Some of these results are doubtful; see the notes after them.", "values": {"electron_mass_mₑ": null, "hole_mass_mₑ": null}, "structure": {"cell": {"a": 6.459, "b": 11.008, "c": 6.378, "beta": 90.02}, "sites": [["Mg", "2a", 0, 0, 0], ["Ir", "2c", 0, 0, 0.5], ["Br", "4i", 0.3107, 0, 0.2756], ["Br", "8j", 0.1565, 0.1575, 0.7331]], "relaxed_in": "r²SCAN+rVV10", "starting_structure": "a calculated one from the Alexandria database"}, "ground_state": {"method": "r²SCAN+rVV10", "program": "dft", "energy_above_hull_meV_per_atom": 70, "magnetic_order": "antiferromagnetic", "kind_of_order_is_decided_in_this_method": false}, "notes_on_the_results": {"notes": ["Electrons: 3.36 mₑ along a, 11.2 along c and 25.4 along b, with a harmonic mean of 7.05. Their density-of-states mass, with all bands and valleys, is 7.82 mₑ. At the edge's own wavevector, the next band of its spin lies 2.11 eV higher. Among the states within 0.1 eV of the edge, that vertical distance falls to about 1.99 eV.", "Holes: 4.07 mₑ along b, 9.22 along a and 23.7 along c, with a harmonic mean of 7.56. Their density-of-states mass, with all bands and valleys, is 7.88 mₑ. At the edge's own wavevector, the next band of its spin lies 0.21 eV lower. Among the states within 0.1 eV of the edge, that vertical distance falls to about 0.07 eV.", "The magnetic cell is twice as large as the crystal's primitive cell. That folds the bands, so the next band can be the same one, brought from another wavevector.", "With a gap under 0.1 eV the masses are unsure, since a slight error in the levels could close it, or change a light mass greatly.", "The remaining notes are on the crystal's structure and ground state.", "The crystal's relaxation moved far from the starting structure.", "The magnetic order is undecided, since the lowest states are too close to rank with confidence."]}, "run_times": {"this_property": ["r²SCAN+rVV10 single point with band energies, 6 runs (16 atoms, 192 k-points, spin-polarised): from 25 s (bands at 39 k-points) to 83 s (bands at 320 k-points) on 16 vCPUs (Intel Xeon), summing to 6.2 min.", "BoltzTraP2, band interpolation and Boltzmann transport (16 atoms, 12 bands, 403 irreducible k-points): 5 s on 4 vCPUs (AMD EPYC).", "Together these used 1.7 vCPU-hours."]}}